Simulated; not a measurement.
{"compound": "Fe2(C4H8S2)(CO)6", "formula": "C10H8Fe2O6S2", "g_per_mol": 400.0, "ligands_with_charges_guessed_from_their_bond_lengths": {"C4H8S2": "CCC([S-])C[S-], bound by 2 S to 2 metal atoms", "CO": "[C-]#[O+], bound by 1 C"}, "crystal": "The start is a measured structure (at 113 K, Zhang et al., 2017, doi:10.1039/C6RA27831K; COD 7227428). Some of its sites were disordered, and only one of each was kept. As it's used here, it's in P-1 and is made of molecules, with 4 C10H8Fe2O6S2 in a primitive cell.", "method": "Plane-wave PAW DFT in VASP 6.6.1, at 520 eV, without spin–orbit coupling. rev-vdW-DF2 relaxed the crystal, with its cell and in its starting symmetry unless a mode at Γ proved clearly unstable, and the free molecule. r²SCAN-D4, r²SCAN+rVV10 and, in all but the dearest crystals, PBE0-D4 are single points on those structures. The compound is taken to stay this crystal and to evaporate whole: melting, other crystal forms, the loss of a ligand and decomposition weren't calculated, so a value doesn't show that it can be sublimed. Each molecule is in a cube that keeps it over 9 Å from its images, with a dipole correction. The crystal's k-mesh is 2×2×1 for its energies, in a primitive cell of 9.5×11.2×15.2 Å, and repeats over at least 10.5 Å for its relaxation. PBE0's exact exchange is cut off at 7 Å in both phases. No larger or smaller molecule was tried in the vapour. Its vibrations weren't calculated, so it has no vapour pressure, and the crystal's stability is untested.", "known_errors": ["In a check against measurements, rev-vdW-DF2 met our marks for enthalpies and temperatures, but missed our mark for changes between like compounds. They're mostly halides, carbonyls, cyclopentadienyls and β-diketonates, with no amide or alkoxide. Some vibrations, single points and gases' shapes were redone after its first scores.", "On 69 measured crystals the enthalpy's mean error was 13% in rev-vdW-DF2, 13% in r²SCAN-D4, 19% in r²SCAN+rVV10 and 11% in PBE0-D4, with biases of +8%, +3%, +17% and +3%. Part of that is the measurements', as two of one compound differ by 13% on average, in the 39 that have several. In rev-vdW-DF2 the change between 92 like pairs was off by 14 kJ/mol (81% of its mean size), with the right sign in 40 of the 53 changes of 10 kJ/mol or more.", "On 29, the kelvins at which a measured pressure is reached were off by 8%, 12%, 8% and 12%, in that order of methods, and the pressures by a mean 1.0, 1.6, 1.0 and 1.7 powers of ten. For the 16 metal-organics, hypothetical packings included, log10 of the calculated pressure over the measured one averaged +1.2, +1.9, +0.1 and +2.4, and 9 M(acac)3's entropies of sublimation were 12 to 20% too high, which r²SCAN+rVV10's high enthalpies offset.", "Hypothetical packings were off by 24% in 25 enthalpies and 15% in 6 temperatures, in rev-vdW-DF2. The worst temperature, ZrBr4's, was off by -44%.", "A second DFT program, our DFT code, repeated 44 early crystals' static energies on the same structures. It differed by a mean 1.5% in r²SCAN+rVV10, but was always lower in rev-vdW-DF2: by 4 to 7% for compounds with carbon, and by up to 18% for halides.", "In small crystals, 680 eV (six tested) or finer grids (five) moved the static energies by 0.6% at most. Another 3 Å on the least vacuum and the mesh's least repeat (eleven) moved them by up to 0.3%, or 2% in SbI3. A larger cell for the vibrations moved six crystals' entropies by up to 1.6%, and their lowest optical modes by up to 7%, but in 39 whose first cell had forces of over 0.04 eV/Å it moved the entropy by up to 6%, and in 17 of those a low mode by 10 to 58%. ", "For a random 30 early molecules of over 35 atoms, a longer search of the gas's shapes, from another seed, gained at most 0.6 kJ/mol (0.3% of the static energy). "], "spin": {"net_unpaired_electrons": "0", "about": "No other spin of the crystal's own molecule was calculated."}, "sublimation": [{"change": "Fe2(C4H8S2)(CO)6, crystal → Fe2(C4H8S2)(CO)6, gas", "static_energy_kJ_per_mol": {"rev-vdW-DF2": 102.1, "r²SCAN-D4": 97.0, "r²SCAN+rVV10": 110.6, "PBE0-D4": 97.2, "range": "13.6 kJ/mol, 13% of their mean size"}, "enthalpy_at_298_K_kJ_per_mol_guessed_as_2RT_less": {"rev-vdW-DF2": 97.1, "r²SCAN-D4": 92.0, "r²SCAN+rVV10": 105.6, "PBE0-D4": 92.2, "range": "13.6 kJ/mol, 14% of their mean size"}}], "parts_of_the_first_static_energy_kJ_per_mol": {"parting_the_rigid_molecules_in_rev-vdW-DF2": 107.2, "their_relaxing_in_the_gas_in_rev-vdW-DF2": -5.1, "the_D4_term_of_r²SCAN-D4": 64.5, "the_D4_term_of_PBE0-D4": 109.4}, "in_rev-vdW-DF2": {"mean_bonds_Å": {"measured": {"Fe–C": 1.799, "Fe–S": 2.226, "Fe to Fe (bridged, and perhaps no bond)": 2.526}, "relaxed_crystal": {"Fe–C": 1.77, "Fe–S": 2.249, "Fe to Fe (bridged, and perhaps no bond)": 2.505}, "gas": {"Fe–C": 1.772, "Fe–S": 2.242, "Fe to Fe (bridged, and perhaps no bond)": 2.507}}, "crystal": {"density_g_per_cm3": 1.843, "short_contacts_between_molecules_Å": {"S···H": 2.73, "O···H": 2.5, "O···C": 3.14, "Fe···O": 4.03}, "space_group": "P-1", "hall_symbol": "-P 1", "cell_Å_and_degrees": [9.51, 11.157, 15.238, 91.011, 100.691, 114.15], "fractional_sites": "Fe 0.2862 0.2710 0.1782; Fe 0.4392 0.2426 0.0685; Fe 0.7341 0.9354 0.3327; Fe 0.5712 0.7874 0.4319; S 0.4726 0.4400 0.1294; S 0.4906 0.2162 0.2151; S 0.5400 0.9655 0.3816; S 0.5326 0.7389 0.2831; O 0.2796 0.3832 0.3517; O 0.0414 0.3361 0.0714; O 0.0657 0.9935 0.1728; O 0.3369 0.9562 0.0386; O 0.7370 0.3511 0.0074; O 0.2389 0.2599 0.9024; O 0.9459 0.8052 0.3289; O 0.7583 0.0604 0.1652; O 0.9725 0.1613 0.4569; O 0.7696 0.9304 0.6047; O 0.6647 0.5674 0.4499; O 0.2701 0.6802 0.4897; C 0.2829 0.3380 0.2831; C 0.1384 0.3095 0.1125; C 0.1529 0.1037 0.1760; C 0.3760 0.0697 0.0477; C 0.6200 0.3028 0.0325; C 0.3181 0.2535 0.9685; C 0.9392 0.4761 0.3521; C 0.6546 0.4851 0.2148; C 0.8078 0.3582 0.2907; C 0.6522 0.3730 0.2708; C 0.8648 0.8594 0.3301; C 0.7478 0.0110 0.2317; C 0.8779 0.0719 0.4080; C 0.6903 0.8749 0.5359; C 0.6296 0.6558 0.4453; C 0.3880 0.7170 0.4651; C 0.0809 0.6786 0.1537; C 0.3606 0.8845 0.2934; C 0.2205 0.6546 0.2037; C 0.3711 0.7824 0.2306; H 0.9063 0.4885 0.4160; H 0.9650 0.5690 0.3209; H 0.0482 0.4610 0.3677; H 0.7507 0.5151 0.1777; H 0.6692 0.5729 0.2560; H 0.8416 0.3452 0.2267; H 0.7887 0.2671 0.3236; H 0.6193 0.3861 0.3348; H 0.1110 0.7351 0.0963; H 0.0424 0.7332 0.1975; H 0.9804 0.5837 0.1267; H 0.2635 0.8394 0.3290; H 0.3429 0.9635 0.2577; H 0.2444 0.5880 0.1604; H 0.1931 0.6056 0.2646; H 0.4070 0.8264 0.1696"}, "gas": {"Fe2(C4H8S2)(CO)6": {"search": "The learned potential OrbMol-v2 relaxed 40 shaken starts, with any groups turned, and no other isomer tried. DFT relaxed the shape that it has in the crystal's start, and the potential's lowest. They ended within 0.3 kJ/mol.", "ligand_atoms_at_bonding_distance": "Fe has 3 C and 2 S (×2)", "dipole_D": 4.82, "structure_Å": "Fe 1.378 0.011 0.206; Fe -0.874 -0.517 -0.762; S -0.258 -1.034 1.331; S -0.266 1.515 -0.031; O 2.945 1.230 2.361; O 2.789 -2.547 -0.090; O 2.758 1.163 -2.113; O -0.598 0.449 -3.520; O -3.793 -0.511 -0.518; O -0.483 -3.309 -1.574; C 2.330 0.740 1.504; C 2.233 -1.536 0.031; C 2.213 0.709 -1.195; C -0.710 0.065 -2.431; C -2.634 -0.506 -0.619; C -0.641 -2.206 -1.251; C -2.811 2.780 3.016; C -1.055 0.282 2.327; C -2.300 2.409 1.622; C -0.965 1.658 1.675; H -2.088 3.419 3.546; H -2.990 1.888 3.637; H -3.760 3.330 2.947; H -2.103 -0.034 2.451; H -0.572 0.258 3.316; H -3.043 1.786 1.096; H -2.170 3.324 1.020; H -0.221 2.277 2.205"}}}, "run_times": ["r²SCAN single point on a molecule, to choose its spin, in VASP (28 atoms): 61 s on 16 vCPUs (AMD EPYC).", "rev-vdW-DF2 relaxation of a crystal and its cell in VASP (112 atoms): 3,444 s on 16 vCPUs (AMD EPYC).", "single points on a crystal, up to r²SCAN+rVV10, in VASP (112 atoms): 1,663 s on 16 vCPUs (AMD EPYC).", "single points on a crystal, up to PBE0, in VASP (112 atoms): 6,324 s on 32 vCPUs (AMD EPYC).", "rev-vdW-DF2 single point on a molecule in its crystal's shape, in VASP, 2 runs (28 atoms): 201 to 238 s each on 16 vCPUs (AMD EPYC, Intel Xeon).", "a search of a molecule's shapes, with the learned potential OrbMol-v2 (28 atoms): 72 s on 8 vCPUs (Intel Xeon).", "rev-vdW-DF2 relaxation of a molecule in VASP, 2 runs (28 atoms): 2,195 to 2,637 s each on 16 vCPUs (Intel Xeon).", "single points on a molecule, up to r²SCAN+rVV10, in VASP (28 atoms): 664 s on 16 vCPUs (Intel Xeon).", "single points on a molecule, up to PBE0, in VASP (28 atoms): 823 s on 16 vCPUs (AMD EPYC)."]}